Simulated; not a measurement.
{"formula": "Si", "space_group": "Fd-3m", "property": "the electronic and static permittivities, Born charges and optical vibrations at Γ", "method": {"name": "the dielectric response, starting from the crystal as relaxed in r²SCAN0", "program": "our DFT code", "run_in": "r²SCAN0", "by_quantity": ["birefringence: r²SCAN0, of the electrons alone, at long wavelengths; in size", "refractive index: r²SCAN0, of the electrons alone, at long wavelengths"], "in_general": "Perturbation theory gives the electronic permittivity and, except in most magnets, the Born charges. Where it can't take the ground state's functional, another stands in. Harmonic vibrations give the ions' part. Against measurements, r²SCAN's electronic permittivity was typically 5% off (HSE06's 2%), at worst 31% high or 66% low, and the top frequency 3%. Across 120 crystals, r²SCAN's static permittivity was typically 4% off below 20, and 21% above. Our DFT code gives the electrons' response and force constants. A repeat uses VASP. Our own scripts take slopes where runs give only forces or Berry phases, impose symmetry and sum rules, find the modes, and apply Gonze and Lee's formulas.", "caveats": ["Our DFT code calculated the response to a field and the vibrations at Γ by perturbation theory in r²SCAN0, for the relaxed crystal. The field's k-mesh was a little too coarse. So the response is corrected by two thirds of the change that r²SCAN shows from that mesh to a converged one, since HSE06's electronic permittivity changed by about that share in our tests."]}, "notes": ["The Born charges are zero by symmetry."], "structure": {"origin_choice": 2, "cell": {"a": 5.427}, "sites": [["Si", "8a", 0.125, 0.125, 0.125]], "relaxed_in": "r²SCAN0", "starting_structure": "a measured one from the Crystallography Open Database"}, "values": {"electronic_permittivity": 10.56, "static_permittivity": 10.6, "refractive_index": 3.249, "birefringence": 0, "lowest_optical_vibration_at_Γ_in_cm⁻¹": 537, "highest_vibration_at_Γ_without_the_longitudinal_shift_in_cm⁻¹": 537, "highest_vibration_at_Γ_with_the_longitudinal_shift_in_cm⁻¹": 537}, "notes_on_the_results": {"notes": ["Our DFT code calculated the response to a field and the vibrations at Γ by perturbation theory in r²SCAN0, for the relaxed crystal. The field's k-mesh was a little too coarse. So the response is corrected by two thirds of the change that r²SCAN shows from that mesh to a converged one, since HSE06's electronic permittivity changed by about that share in our tests. Uncorrected, its mean is 10.26.", "Electronic permittivity ε∞, with the ions held: 10.56. Well below the gap and above the vibrations, the mean gives a refractive index of 3.249.", "No vibration is polar, so the static permittivity is the same.", "Optical vibrations at Γ in cm⁻¹: 537 (×3)."]}, "run_times": {"this_calculation": ["Our DFT code, r²SCAN0 DFPT Γ-point phonons with their ground state (2 atoms, 7×7×7 k-mesh): 14 s on 16 vCPUs (Intel Xeon).", "Our DFT code, r²SCAN0 single point (2 atoms, 5×5×5 k-mesh): 6 s on 16 vCPUs (Intel Xeon).", "Our DFT code, r²SCAN0 DFPT permittivity and Born charges with their ground state, 2 runs (2 atoms): 5 s (5×5×5 k-mesh) and 41 s (432 k-points) on 16 vCPUs (Intel Xeon).", "Our DFT code, r²SCAN DFPT permittivity and Born charges with their ground state, 2 runs (2 atoms): 3 s (432 k-points) and 6 s (7×7×7 k-mesh, 8×8×8 k-mesh for the field's response in a reduced basis) on 4 vCPUs (Intel Xeon).", "Together these used 18 vCPU-minutes."]}}